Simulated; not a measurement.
{"formula": "KLiPO3F·H2O", "space_group": "P2_1/c", "property": "lattice thermal conductivity", "of": {"temperature_K": 300}, "method": {"name": "the phonons' Boltzmann equation with three-phonon, four-phonon and isotope scattering, and wave-like tunnelling between branches, on forces from r²SCAN", "program": "The DFT code, and phono3py 4.13, with our own scripts for the force constants, the four-phonon rates and the isotopes' scattering", "known_error": "In our test of r²SCAN near 300 K on 7 crystals with such strongly damped phonons, it was typically a factor of 1.4 from the measured value, and mostly too low. None of those was a metal or a magnet, or held hydrogen. Our first tests had four-phonon rates from the quartic constants alone. With this record's method, on r²SCAN's or r²SCAN+rVV10's forces from the DFT code, 68 crystals' conductivities near 300 K lay a median of 12% above their measured values, and missed them by a factor of 1.3 on average. Most of those have no molecular ion."}, "notes": ["The crystal is taken as perfectly ordered, and any mixing of its elements on one kind of site, as in a solid solution, would usually lower the conductivity, and greatly if their masses differ widely.", "The conductivity is a mean over directions, for the perfect lattice as it is at 0 K, whether or not that survives to this temperature.", "The force constants were fitted to the forces in 70 randomly displaced supercells, with Born charges found by perturbation theory with r²SCAN.", "The strongest bonds set the cubic forces' share, which says little of a loosely held atom.", "The carriers' medians are weighted by the heat that each mode carries, and that of the free path needn't be the product of the other two. These medians follow whichever modes still carry the heat, so more scattering can raise them.", "Branches are counted from the lowest at each wavevector.", "The phonons' mesh has 105 wavevectors, and a listed mode's share of the heat is that of all its equivalent wavevectors together. The modes nearest Γ also stand for the longer waves that the mesh misses, so their shares, and those of the lowest frequencies, depend on the mesh.", "Tunnelling between branches is in the conductivity, and is left out of the shares of the heat and of the medians.", "Hydrogen's zero-point motion is large, and its effect on the force constants is left out. In our test, r²SCAN gave LiH 1.5 times its measured conductivity, and NaH 3 times a pressed pellet's.", "An element's sites are numbered in the order in which the structure lists them.", "Wavevectors q are in the reciprocal axes of the conventional cell.", "The remaining notes are on the crystal's structure and ground state.", "The gap in r²SCAN is typically 20 to 30% too narrow, by our tests."], "caution": "Some of these results are doubtful; see the notes after them.", "structure": {"cell": {"a": 5.392, "b": 7.406, "c": 12.427, "beta": 108.9}, "sites": [["K", "4e", 0.1637, 0.2232, 0.3436], ["Li", "4e", 0.3193, 0.0406, 0.6371], ["H", "4e", 0.3607, 0.5945, 0.6586], ["H", "4e", 0.456, 0.1038, 0.1581], ["P", "4e", 0.2418, 0.727, 0.9492], ["O", "4e", 0.019, 0.6245, 0.8671], ["O", "4e", 0.2694, 0.704, 0.0739], ["O", "4e", 0.4452, 0.005, 0.209], ["O", "4e", 0.5008, 0.7118, 0.9265], ["F", "4e", 0.1633, 0.5647, 0.4241]], "relaxed_in": "r²SCAN", "starting_structure": "a calculated one from the Materials Project"}, "values": {"conductivity_W_per_m_K": 1.2, "conductivity_by_axis_W_per_m_K": {"a": 1.2, "b": 1.1, "c": 1.2}, "isotopically_pure_conductivity_W_per_m_K": 1.2, "conductivity_in_100_nm_grains_W_per_m_K": 1.1, "conductivity_by_axis_within_one_100_nm_grain_W_per_m_K": {"a": 1.2, "b": 1.1, "c": 1.1}, "frequency_below_which_heat_is_carried_in_100_nm_grains_cm-1": {"50%": 52, "90%": 147}, "percent_of_heat_by_the_lowest_three_branches_in_100_nm_grains": 58, "lattice_thermal_diffusivity_mm2_per_s": 0.54, "isochoric_heat_capacity_MJ_per_m3_K": 2.2, "heat_carriers": {"median_free_path_nm": 6.4, "median_speed_km_per_s": 2.2, "median_lifetime_ps": 2.6, "percent_of_heat_capacity_that_carries_half_the_heat": 1.0}, "frequency_below_which_heat_is_carried_cm-1": {"50%": 50, "90%": 139}, "percent_of_heat_by_frequency_cm-1": {"0 to 50": 48, "50 to 75": 24, "75 to 100": 10, "100 to 125": 5, "125 to 150": 3, "150 to 175": 2, "175 to 200": 1, "200 to 225": 0, "225 to 250": 1, "over 250": 4}, "percent_of_heat_by_branch": {"1": 19, "2": 25, "3": 16, "4": 7, "5": 4, "6": 2, "7 to 120": 27}, "modes_that_carry_the_most_heat": [{"branch": 2, "at": "q = (1/7, 0, −1/3)", "equivalent_wavevectors": 2, "frequency_cm-1": 29, "speed_km_per_s": 3.2, "lifetime_ps": 8.7, "percent_of_heat": 3.9}, {"branch": 3, "at": "q = (1/7, 0, 0)", "equivalent_wavevectors": 2, "frequency_cm-1": 43, "speed_km_per_s": 3.9, "lifetime_ps": 5.3, "percent_of_heat": 3.2}, {"branch": 2, "at": "q = (0, 1/5, 0)", "equivalent_wavevectors": 2, "frequency_cm-1": 27, "speed_km_per_s": 3.0, "lifetime_ps": 9.0, "percent_of_heat": 3.2}, {"branch": 2, "at": "q = (0, 0, 1/3)", "equivalent_wavevectors": 2, "frequency_cm-1": 28, "speed_km_per_s": 2.8, "lifetime_ps": 8.6, "percent_of_heat": 2.9}, {"branch": 4, "at": "q = (0, 0, 1/3)", "equivalent_wavevectors": 2, "frequency_cm-1": 50, "speed_km_per_s": 4.2, "lifetime_ps": 3.7, "percent_of_heat": 2.8}, {"branch": 2, "at": "q = (1/7, 0, 0)", "equivalent_wavevectors": 2, "frequency_cm-1": 28, "speed_km_per_s": 3.3, "lifetime_ps": 6.3, "percent_of_heat": 2.7}, {"branch": 2, "at": "q = (1/7, 1/5, 0)", "equivalent_wavevectors": 4, "frequency_cm-1": 39, "speed_km_per_s": 3.0, "lifetime_ps": 4.3, "percent_of_heat": 2.6}, {"branch": 3, "at": "q = (1/7, 0, −1/3)", "equivalent_wavevectors": 2, "frequency_cm-1": 51, "speed_km_per_s": 4.5, "lifetime_ps": 2.7, "percent_of_heat": 2.3}], "heat_capacity_weighted_anharmonic_linewidth_percent_of_frequency": 4.0, "cubic_forces_at_classical_thermal_displacements_percent_of_harmonic": 17, "four_phonon_percent_of_heat_carrying_phonons_scattering": 13, "tunnelling_percent_of_conductivity": 36}, "ground_state": {"method": "r²SCAN", "program": "dft", "energy_above_hull_meV_per_atom": 36, "magnetic_order": "none"}, "notes_on_the_results": {"notes": ["The isotopes' scattering is by Tamura's formula, with each atom's density of modes from our own sum over 8,333 wavevectors, in place of phono3py's widths.", "The four-phonon rates are our own sum of the golden rule. Beside the quartic constants, their amplitude has the cubic ones in second order, which cancel much of the quartic term where stiff bonds swing.", "Resonances, which the three-phonon rates already count, are subtracted from the four-phonon ones, and a rate that then falls below zero is set to zero.", "The conductivity along c may not be converged, since the mesh of phonons has no more wavevectors along c than the coarser one that checks it.", "The conductivity would be 12% higher without four-phonon scattering, and 1% lower in the relaxation-time approximation.", "Our own correction for the longest sound waves, which phono3py's mesh samples poorly, gives 12% of the conductivity.", "The grains' walls are taken to scatter every phonon. The conductivity in grains includes 0.43 W/(m K) of tunnelling, which was calculated again with the walls' scattering added to the modes' widths. The values by axis within one grain include tunnelling.", "Tunnelling isn't calculated again for the mean values without four-phonon scattering and with one isotope of each element, but is held at 0.43 W/(m K).", "By the fitted force constants, the lowest optical mode at Γ is 54 cm⁻¹, moving the atoms mostly along a, with 34% of its kinetic energy on O (11% on O2 and 11% on O4), 30% on K, 21% on P and 11% on F; and the lowest mode of the waves that double the cell, at q = (0, 0, 1/2), is 32 cm⁻¹, moving the atoms mostly along a, with 39% of its kinetic energy on O (10% on O1 and 10% on O4), 25% on K, 19% on P and 12% on F. Under 40 cm⁻¹ the fit can be off by tens of cm⁻¹, and can hide a weak instability. A mode can be low because its atoms are heavy, so these shares needn't show which atom is held most loosely.", "At 300 K its phonons are strongly damped. Heat then also shifts their frequencies, which is left out, and can change the value by a third or more.", "A separate calculation of its harmonic spectrum, by frozen waves, found no imaginary mode at its own wavevectors."]}, "run_times": {"this_property": ["Drawing of randomly displaced supercells: 5 s on 4 vCPUs (AMD EPYC).", "r²SCAN single point, 74 runs: from 7 s (120 atoms, 2 k-points) to 66 s (200 atoms, 6 k-points) on 16 vCPUs, summing to 25 min.", "r²SCAN DFPT permittivity and Born charges with their ground state (40 atoms, 24 k-points, further k-points of its own for the field's response): 31 s on 16 vCPUs (Intel Xeon).", "phono3py and our own script, phonon Boltzmann transport with three-phonon scattering and randomly sampled four-phonon processes, after a fit of force constants to given forces (40 atoms, 105 three-phonon q-points): 49 min on 16 vCPUs (Intel Xeon).", "Together these used 20 vCPU-hours."]}}